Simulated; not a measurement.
{"formula": "ZnBeS2", "space_group": "Cm", "property": "spontaneous polarisation and its reversal", "method": {"name": "r²SCAN, by the Berry phase along a path from a relaxed non-polar structure, at 0 K", "program": "The DFT code, with our own scripts for that structure, the path, the branch and the barrier", "known_error": "In our tests on 22 ferroelectric phases, the polarisation at 0 K was typically 28% from the one measured at finite temperature and usually too high, by half or more in all five with barriers under 5 meV per atom. At worst it was 6.6 times the measured one in SrBi₂Ta₂O₉ and 3.5 times in Sn₂P₂S₆, or 1.9 and 2.3 times other published values, which we took up only after seeing those misses. No measurement tests the barrier or the field."}, "notes": ["The polarisation is the change from the reference, a non-polar structure halfway to the reversed crystal, on the one branch that the Berry phase follows over 7 points of a path from there to the crystal, which are interpolated and not relaxed. It is the charge that this route carries, and one that moves other atoms, or turns whole molecules, can give another size or the opposite sign.", "The components add as vectors along the cell's oblique axes, and so aren't projections.", "The reference was relaxed with its symmetry held, and is given with its own axes, origin and order of sites.", "The shifts of the crystal's sites run from the reference to the crystal, and are measured from the mean of the S atoms.", "The ideal field comes from the path's steepest slope of the energy against the polarisation, with the whole crystal turning over at once. Real crystals switch at far lower fields, by moving the walls between domains, if they don't break down first.", "Of three far references that were found, DFT was given only the one that a learned potential, PET-OMat, chose after relaxing each itself. No value here is the potential's.", "References were sought only in the crystal's primitive cell. An antipolar order that needs a larger cell wasn't tried, and could lie far lower, even below the crystal.", "The remaining notes are on the crystal's structure and ground state.", "The gap in r²SCAN is typically 20 to 30% too narrow, by our tests."], "caution": "Some of these results are doubtful; see the notes after them.", "structure": {"cell": {"a": 13.436, "b": 3.61, "c": 6.299, "beta": 117.44}, "sites": [["Zn", "2a", 0, 0, 0], ["Zn", "2a", 0.2419, 0, 0.9095], ["Be", "2a", 0.4931, 0, 0.489], ["Be", "2a", 0.7496, 0, 0.4193], ["S", "2a", 0.049, 0, 0.6937], ["S", "2a", 0.3108, 0, 0.3236], ["S", "2a", 0.569, 0, 0.2543], ["S", "2a", 0.8079, 0, 0.7898]], "relaxed_in": "r²SCAN", "starting_structure": "a calculated one from the Alexandria database"}, "values": {"spontaneous_polarisation_μC_per_cm2": 70.2, "switching_barrier_upper_bound_meV_per_atom": 226, "polar_well_depth_upper_bound_meV_per_atom": 129, "ideal_switching_field_upper_bound_MV_per_cm": 79.4, "its_components_along_the_axes_μC_per_cm2": {"a": -79.1, "c": -35.9}, "quanta_between_branches_μC_per_cm2": {"a": 159, "c": 74.4}, "shifts_along_the_polarisation_Å": {"Zn1": 0.19, "Zn2": 1.32, "Be1": 0.06, "Be2": 1.43, "S1": -0.1, "S2": 0.2, "S3": -0.16, "S4": 0.06}, "reference_band_gap_eV": 3.69, "reference_energy_above_the_crystal_meV_per_atom": 129, "reference_structure": {"space_group": "C2/m", "cell": {"a": 14.179, "b": 3.688, "c": 6.392, "beta": 115.33}, "sites": [["Zn", "4i", 0.1685, 0, 0.0023], ["Be", "4i", 0.3142, 0, 0.4765], ["S", "4i", 0.1433, 0, 0.3333], ["S", "4i", 0.3713, 0, 0.225]]}}, "ground_state": {"method": "r²SCAN", "program": "dft", "energy_above_hull_meV_per_atom": 42, "magnetic_order": "none"}, "notes_on_the_results": {"notes": ["The path has a hump, 48% of the way from the crystal to the reference. It may be far smaller or absent on a better path, and another route could be easier. Without the hump, the barrier would be the reference's own height.", "The path has a gap at every point that was calculated.", "The search went on to far references, which take a large shear, or a shift of over 1.2 Å for some atom or 0.56 Å as a root mean square, but any that DFT was given couldn't be relaxed, or changed too far as it relaxed."]}, "run_times": {"this_property": ["r²SCAN relaxation, 3 runs (8 atoms): from 8 s (60 k-points, 2 steps) to 34 s (64 k-points, 18 steps) on 4 vCPUs, summing to 53 s.", "r²SCAN relaxation, 3 runs (8 atoms): from 7 s (240 k-points, 2 steps) to 13 s (320 k-points, 5 steps) on 16 vCPUs (AMD EPYC), summing to 31 s.", "r²SCAN single point with band energies, 3 runs (8 atoms, 60 k-points): from 6 s (bands at 15 k-points) to 9 s (bands at 112 k-points) on 4 vCPUs (AMD EPYC), summing to 23 s.", "r²SCAN single point with Berry-phase polarisation, 7 runs (8 atoms, 196 k-points): 8 to 10 s each on 4 vCPUs (AMD EPYC), summing to 63 s.", "The learned potential PET-OMat, screening of polarisation-switching paths (8 atoms, 3 paths): 13 s on 4 vCPUs (Intel Xeon).", "Together these used 18 vCPU-minutes."]}}